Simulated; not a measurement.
{"title": "BH₃(g) → BH₂* + H*, at the two atoms of one dimer (bare Ge and bare Ge) on Ge(001)-2×1, strained by +1.5% in its plane", "sort": "dissociative adsorption", "process": "epitaxy on Ge from the vapour, or its doping, pretreatment or contamination", "equation": "BH₃(g) → BH₂* + H*", "surface": "Ge(001)-2×1, strained by +1.5% in its plane: rows of dimers, eight to a cell. It is clean. The site is the two atoms of one dimer (Ge and Ge), which are bare. In the equation, * marks a group on the surface.", "molecules": ["borane"], "series": [{"series": "dissociative adsorption, as the strain changes (reaction: BH₃(g) → BH₂* + H*; crystal: Ge; face: (001)-2×1; cover of the other sites: none; at the two atoms of one dimer (bare Ge and bare Ge))", "what_changes": "the strain", "here": "strained by +1.5% in its plane"}, {"series": "dissociative adsorption, as the crystal changes (reaction: BH₃(g) → BH₂* + H*; face: (001)-2×1; cover of the other sites: none; site: the two atoms of one dimer; strain: strained by +1.5% in its plane)", "what_changes": "the crystal", "here": "Ge, at the two atoms of one dimer (bare Ge and bare Ge)"}, {"series": "dissociative adsorption, as the reaction changes (crystal: Ge; face: (001)-2×1; cover of the other sites: none; strain: strained by +1.5% in its plane; at the two atoms of one dimer (bare Ge and bare Ge))", "what_changes": "the reaction", "here": "BH₃(g) → BH₂* + H*"}], "method": {"slab": "The slab has 7 atomic layers, and was built, before its strain, at the bulk's r²SCAN+rVV10 lattice constants. Its lowest two layers are held, as is the underside's ending of H. The top's reconstruction and cover were chosen, and weren't tested against others. For this record DFT relaxed all but the 64 held atoms of the slab's 144 (Ge₁₁₂H₃₂), in a periodic cell of 16.24 by 16.24 Å at 90° (2.64 nm²) that is 25 Å high.", "dft": "Plane-wave PAW DFT in our DFT code, with a cutoff of 510 eV (around which the plane waves fade out), the single k-point (0.25, 0.25), Gaussian smearing of 0.02 eV and a dipole correction. Each gas is one molecule in a box, at the same cutoff. Structures were converged on r²SCAN+rVV10's own forces, to 0.03 eV/Å unless a doubt says otherwise, by our optimiser, in which a learned potential only chooses the next point. Each energy is then a single point with a search for lower electronic states, magnetic ones included. The values in HSE06-D3(BJ), rev-vdW-DF2 and RPBE are such single points on r²SCAN+rVV10's structures, and not those methods' own minima or saddles. RPBE has no dispersion term, so can put a state that dispersion binds, as it does a large adsorbed molecule, far too high.", "search": "Paths were searched with the potential PET-MAD (PET-MAD-S 1.6, learned from r²SCAN without spin), with D3(BJ) added. From 2 choices of reacting atoms it relaxed 208 poses with the bonds half made, tried to climb from 20 of them to saddles, and drove the bonds from 20 other starts, and found 20 paths, repeats included. Some of those tries were on this slab with its other bare atoms of group IV capped by H, since the potential can let them catch the fragments. A saddle from there was only a first guess on the bare slab. 2 of the lowest paths were then tried in DFT. The record gives one that runs downhill from the gas if there is one, and otherwise the lowest, preferring those without side reactions. Each saddle has a negative curvature in DFT, and was followed down on both sides. A lower path, or another reaction altogether, may exist. Any barrier between the gas and the path's start wasn't searched for in DFT. For the product, DFT also began from a like step's form, with this step's elements put in and relaxed on a learned potential.", "zero_point_terms": "They are harmonic, from the vibrations of 10 atoms at and around the reacting bonds, with all the others held. Each is for r²SCAN+rVV10's own states, and needn't suit a method whose value is between others.", "warnings": "The optimiser's points go through the program's interface for dynamics, which can warn of a trajectory's energy whenever the search jumps to an unrelated structure. A real change of electronic state at a given structure shows against its single point, and is then listed as a doubt."}, "known_errors": ["This sort of step missed our check against measurements. Against 3 measured activation energies of hydrides' and HCl's sticking on Si(001) and Ge(001), with zero-point terms added and the lowest of our mechanisms for each, r²SCAN+rVV10 was off by 0.33 eV on average (98% of their mean size), and too low in each. On the same structures the error was 0.26 eV (77%) in HSE06-D3(BJ), 0.21 eV (62%) in rev-vdW-DF2, 0.19 eV (57%) in RPBE. An apparent activation energy of sticking is only a rough measure of the saddle's energy from the gas.", "In 94 random steps of this kind, a second search with two to four times the tries found a path more than 0.1 eV lower, or one with no barrier, in 6, where barriers averaged 1.0 eV. Six slower ones hadn't ended, and neither search can find a mechanism that wasn't among its routes.", "On our structures, mostly of non-metals, VASP's single points repeated 133 of r²SCAN+rVV10's barriers to 0.008 eV on average (1% of their mean size), and 159 reaction energies to 0.012 eV (1%). A finer k-mesh moved such values by under 0.01 eV on average (under 1%), and by 0.17 eV at most.", "Energies are electronic ones, extrapolated to no smearing, with no zero-point, thermal or entropy terms and no spin–orbit coupling. They hold for this slab and coverage, and the slab's size wasn't varied for this case."], "doubts": ["Some of these results are doubtful; see the notes after them."], "reacting_bonds": {"site_and_mechanism": "BH₂ goes to a surface Ge atom and H to the other", "bonds_to_form": ["B145–Ge12", "H146–Ge11"], "bonds_to_break": ["B145–H146"]}, "outcome": "One saddle was found on the path.", "values": [{"quantity": "barrier", "definition": "The energy of the saddle less that of the path's start.", "eV": {"r²SCAN+rVV10": 0.14, "HSE06-D3(BJ)": 0.15, "rev-vdW-DF2": 0.18, "RPBE": 0.19}, "agreement": "The slab's 3 methods with dispersion span 0.04 eV, or 29% of r²SCAN+rVV10's value.", "zero_point_term_to_add_eV": {"r²SCAN+rVV10": -0.05}}, {"quantity": "saddle's energy from the gas", "definition": "The energy of the saddle less that of the reactants apart. It's negative where the saddle lies below the gas's level.", "eV": {"r²SCAN+rVV10": -1.37, "HSE06-D3(BJ)": -1.32, "rev-vdW-DF2": -1.02, "RPBE": -0.71}, "agreement": "The slab's 3 methods with dispersion agree on the sign, and span 0.35 eV, or 26% of r²SCAN+rVV10's value. RPBE, without dispersion, has the same sign as r²SCAN+rVV10.", "zero_point_term_to_add_eV": {"r²SCAN+rVV10": 0.04}}, {"quantity": "reverse barrier", "definition": "The energy of the saddle less that of the path's end.", "eV": {"r²SCAN+rVV10": 0.17, "HSE06-D3(BJ)": 0.19, "rev-vdW-DF2": 0.23, "RPBE": 0.19}, "agreement": "The slab's 3 methods with dispersion span 0.06 eV, or 35% of r²SCAN+rVV10's value.", "zero_point_term_to_add_eV": {"r²SCAN+rVV10": -0.02}}, {"quantity": "adsorption energy", "definition": "The energy of the path's start less that of the reactants apart. It's negative where the gas binds. In that state Ge12–B145 formed already, though none of the step's bonds has parted. Only places near the reacting sites were searched.", "eV": {"r²SCAN+rVV10": -1.5, "HSE06-D3(BJ)": -1.47, "rev-vdW-DF2": -1.2, "RPBE": -0.9}, "agreement": "The slab's 3 methods with dispersion agree on the sign, and span 0.30 eV, or 20% of r²SCAN+rVV10's value. RPBE, without dispersion, has the same sign as r²SCAN+rVV10.", "zero_point_term_to_add_eV": {"r²SCAN+rVV10": 0.08}}, {"quantity": "reaction energy", "definition": "The energy of the path's end less that of the reactants apart. It's negative where the step releases energy. The product is the minimum in which this path ends, and may not be the lowest.", "eV": {"r²SCAN+rVV10": -1.54, "HSE06-D3(BJ)": -1.51, "rev-vdW-DF2": -1.24, "RPBE": -0.9}, "agreement": "The slab's 3 methods with dispersion agree on the sign, and span 0.30 eV, or 19% of r²SCAN+rVV10's value. RPBE, without dispersion, has the same sign as r²SCAN+rVV10.", "zero_point_term_to_add_eV": {"r²SCAN+rVV10": 0.06}}, {"quantity": "reaction energy to the lowest product found", "definition": "The same equation's energy, to the lowest product found, which DFT relaxed from a form that this or a like step had reached. This case's series take this value. Its route or site, before it relaxed: BH₂ goes to a surface Ge atom and H to the other. In it Ge11 is bonded to H146, Ge23, Ge27 and Ge12; Ge12 is bonded to B145, Ge24, Ge11 and Ge28; B145 is bonded to H148, H147, Ge12 and Ge28; H146 is bonded to Ge11.", "eV": {"r²SCAN+rVV10": -1.71, "HSE06-D3(BJ)": -1.67, "rev-vdW-DF2": -1.36, "RPBE": -1.01}, "agreement": "The slab's 3 methods with dispersion agree on the sign, and span 0.35 eV, or 20% of r²SCAN+rVV10's value. RPBE, without dispersion, has the same sign as r²SCAN+rVV10."}], "rate_constants": {"about": "log₁₀ of rates in s⁻¹ over one saddle at one site, by harmonic transition-state theory. Each takes its method's energies, and r²SCAN+rVV10's quantum vibrations of the atoms that the zero-point terms cover, with those under 50 cm⁻¹ raised to that. The spread is that of the methods with dispersion. It isn't the whole error, since tunnelling, other paths, anharmonic motion and the other atoms' entropy are left out. None is given where a barrier is too low for the theory, or from a molecule that the method binds by under 3kT. They haven't been checked against measurements, and aren't rates of growth or etching.", "tables": [{"of": "From the path's start over the saddle. The molecule can desorb instead, so this doesn't rank gases by how readily they react.", "rates": [{"celsius": 300, "log10_per_second": {"r²SCAN+rVV10": 12.0, "HSE06-D3(BJ)": 11.9, "rev-vdW-DF2": 11.6, "RPBE": 11.6}, "spread_in_decades": 0.4}, {"celsius": 400, "log10_per_second": {"r²SCAN+rVV10": 12.2, "HSE06-D3(BJ)": 12.1, "rev-vdW-DF2": 11.9, "RPBE": 11.8}, "spread_in_decades": 0.3}, {"celsius": 500, "log10_per_second": {"r²SCAN+rVV10": null, "HSE06-D3(BJ)": 12.3, "rev-vdW-DF2": 12.0, "RPBE": 12.0}}]}, {"of": "Backwards from the path's end over the saddle.", "rates": [{"celsius": 300, "log10_per_second": {"r²SCAN+rVV10": 11.6, "HSE06-D3(BJ)": 11.4, "rev-vdW-DF2": 11.1, "RPBE": 11.5}, "spread_in_decades": 0.5}, {"celsius": 400, "log10_per_second": {"r²SCAN+rVV10": 11.8, "HSE06-D3(BJ)": 11.7, "rev-vdW-DF2": 11.4, "RPBE": 11.7}, "spread_in_decades": 0.4}, {"celsius": 500, "log10_per_second": {"r²SCAN+rVV10": 12.0, "HSE06-D3(BJ)": 11.9, "rev-vdW-DF2": 11.6, "RPBE": 11.9}, "spread_in_decades": 0.4}]}]}, "states": {"about": "All of these are r²SCAN+rVV10's, unless a key names another method. An atom's number is its place in the cell, and a bonded neighbour is any atom within about 1.3 times the sum of the covalent radii, which at a saddle can be a mere contact. Energies count from the surface before the step, with any arriving gas far away. An imaginary wavenumber is from DFT's curvature along a direction that the optimiser's model gave, so its size is a lower limit. Stiff vibrations are the harmonic ones above 1300 cm⁻¹, of the atoms around the reacting bonds alone. Bader's charges are left out where their basins were doubtful, and on a slab with covalent bonds between like atoms, where their signs can mislead. Löwdin's are on another scale, and are too positive by the electrons that their orbitals miss, as their mean shows. A slab's gap and edges are those of the whole thin slab at its k-points, surface states and underside included, so they aren't the material's own. Those points omit Γ, so they can overstate even the slab's gap, and serve only to compare states. Where a molecule has no bound empty level, its LUMO is a state of its box. The dipole is the whole cell's, and is positive where its positive end is on top.", "in_order": [{"state": "the surface before the step", "is": "a minimum", "bonded_neighbours_Å": {"Ge11": "Ge23 2.46, Ge27 2.46, Ge12 2.54", "Ge12": "Ge11 2.54, Ge24 2.54, Ge28 2.54"}, "loewdin_charges_e": {"Ge11": 0.2, "Ge12": -0.09, "mean of all atoms": 0.03}, "gap_eV": {"r²SCAN+rVV10": 0.62, "HSE06-D3(BJ)": 0.96}, "band_edges_from_the_vacuum_eV": {"r²SCAN+rVV10": {"highest_filled": -5.13, "lowest_empty": -4.51}, "HSE06-D3(BJ)": {"highest_filled": -5.22, "lowest_empty": -4.25}}, "dipole_e_Å": -0.1}, {"state": "the arriving gas", "is": "a molecule of BH₃", "lengths_Å": {"B145–H146": 1.19}, "stiff_vibrations_per_cm": [2560, 2691, 2692], "bonded_neighbours_Å": {"B145": "H147 1.19, H148 1.19, H146 1.19", "H146": "B145 1.19"}, "loewdin_charges_e": {"B145": 0.02, "H146": 0.06, "mean of all atoms": 0.05}, "homo_lumo_gap_eV": {"r²SCAN+rVV10": 6.27, "HSE06-D3(BJ)": 7.17}}, {"state": "the path's start", "is": "a minimum", "energy_eV": -1.5, "lengths_Å": {"B145–Ge12": 2.11, "H146–Ge11": 1.71, "B145–H146": 1.38}, "stiff_vibrations_per_cm": [1457, 1506, 2533, 2635], "bonded_neighbours_Å": {"Ge11": "H146 1.71, B145 2.41, Ge23 2.48, Ge27 2.48, Ge12 2.50", "Ge12": "B145 2.11, Ge28 2.46, Ge24 2.46, Ge11 2.50", "B145": "H147 1.20, H148 1.20, H146 1.38, Ge12 2.11, Ge11 2.41", "H146": "B145 1.38, Ge11 1.71"}, "loewdin_charges_e": {"Ge11": 0.21, "Ge12": 0.12, "B145": -0.44, "H146": 0.09, "mean of all atoms": 0.03}, "gap_eV": {"r²SCAN+rVV10": 0.66, "HSE06-D3(BJ)": 1.01}, "dipole_e_Å": -0.23, "other_bonds_since_the_reactants": "Ge11–B145 formed"}, {"state": "the saddle", "is": "a saddle", "energy_eV": -1.37, "lengths_Å": {"B145–Ge12": 2.02, "H146–Ge11": 1.58, "B145–H146": 1.96}, "angles_deg": {"H146–B145–Ge12": 105, "B145–H146–Ge11": 92}, "imaginary_wavenumber_per_cm": 334, "stiff_vibrations_per_cm": [1901, 2568, 2678], "bonded_neighbours_Å": {"Ge11": "H146 1.58, Ge27 2.47, Ge23 2.47, Ge12 2.57, B145 2.56", "Ge12": "B145 2.02, Ge28 2.46, Ge24 2.46, Ge11 2.57", "B145": "H148 1.19, H147 1.19, Ge12 2.02, Ge11 2.56", "H146": "Ge11 1.58"}, "loewdin_charges_e": {"Ge11": 0.12, "Ge12": 0.15, "B145": -0.3, "H146": 0.03, "mean of all atoms": 0.03}, "gap_eV": {"r²SCAN+rVV10": 0.66, "HSE06-D3(BJ)": 1.0}, "dipole_e_Å": -0.18}, {"state": "the path's end", "is": "a minimum", "energy_eV": -1.54, "lengths_Å": {"B145–Ge12": 1.99, "H146–Ge11": 1.55, "B145–H146": 2.93}, "stiff_vibrations_per_cm": [1991, 2499, 2582], "bonded_neighbours_Å": {"Ge11": "H146 1.55, B145 2.16, Ge23 2.46, Ge27 2.46", "Ge12": "B145 1.99, Ge28 2.45, Ge24 2.45", "B145": "H148 1.20, H147 1.20, Ge12 1.99, Ge11 2.16", "H146": "Ge11 1.55"}, "loewdin_charges_e": {"Ge11": 0.24, "Ge12": 0.41, "B145": -0.6, "H146": -0.03, "mean of all atoms": 0.03}, "gap_eV": {"r²SCAN+rVV10": 0.65, "HSE06-D3(BJ)": 0.99}, "dipole_e_Å": -0.26, "other_bonds_since_the_reactants": "Ge11–B145 formed, and Ge11–Ge12 parted"}]}, "structures": {"about": "Positions in Å of the reacting groups and the atoms that hold them, with the vacuum along +z. The slab is periodic in its plane, so two bonded atoms may be printed a cell apart. The minima and saddles are r²SCAN+rVV10's.", "the path's start": "Ge11 8.98 8.12 14.90; Ge12 11.45 8.12 15.28; Ge23 8.24 5.92 14.04; Ge24 12.06 6.12 13.99; Ge27 8.24 10.32 14.04; Ge28 12.06 10.13 13.99; B145 10.21 8.12 16.98; H146 8.88 8.12 16.61; H147 10.26 9.17 17.55; H148 10.26 7.07 17.56", "the saddle": "Ge11 8.87 8.12 15.07; Ge12 11.43 8.12 15.24; Ge23 8.26 5.96 14.03; Ge24 12.06 6.10 13.98; Ge27 8.25 10.28 14.03; Ge28 12.06 10.14 13.98; B145 10.51 8.12 17.03; H146 8.59 8.12 16.62; H147 10.36 9.18 17.57; H148 10.36 7.08 17.59", "the path's end": "Ge11 8.37 8.12 15.35; Ge12 11.54 8.12 15.23; Ge23 8.19 6.04 14.05; Ge24 12.12 6.10 13.98; Ge27 8.19 10.20 14.05; Ge28 12.12 10.14 13.98; B145 10.11 8.12 16.63; H146 7.19 8.12 16.36; H147 10.05 9.16 17.22; H148 10.05 7.07 17.22"}, "notes_on_the_results": {"doubts": ["By the path's end, Ge11–Ge12 parted too. The equation doesn't show that, and the energies include it."]}, "run_times": ["relaxations with the learned potential PET-MAD and D3(BJ) (144 atoms): 37 s on 8 vCPUs (AMD EPYC).", "r²SCAN+rVV10 relaxation in our DFT code, with the learned potential PET-MAD choosing the steps, 7 runs (144 to 148 atoms): 68 to 338 s each on 16 vCPUs (AMD EPYC, AMD EPYC 9755, Intel Xeon).", "r²SCAN+rVV10 single point in our DFT code, with a search for lower electronic states, 10 runs (144 to 148 atoms): 164 to 530 s each on 16 vCPUs (AMD EPYC, AMD EPYC 9755, Intel Xeon).", "search for the step's paths with the learned potential PET-MAD and D3(BJ), 2 runs (148 to 162 atoms): 2,389 to 2,932 s each on 16 vCPUs (AMD EPYC).", "r²SCAN+rVV10 relaxation of a molecule in our DFT code, with the learned potential PET-MAD choosing the steps (4 atoms): 18 s on 8 vCPUs (AMD EPYC).", "r²SCAN+rVV10 single point of a molecule in our DFT code, with a search for lower electronic states (4 atoms): 20 s on 8 vCPUs (AMD EPYC).", "r²SCAN+rVV10 search for saddles and their ends in our DFT code, with the learned potential PET-MAD choosing the steps (148 atoms): 976 s on 16 vCPUs (AMD EPYC).", "rev-vdW-DF2 single point in our DFT code, with a search for lower electronic states, 2 runs (144 to 148 atoms): 136 to 404 s each on 16 vCPUs (AMD EPYC, AMD EPYC 9755).", "RPBE single point in our DFT code, with a search for lower electronic states, 2 runs (144 to 148 atoms): 146 to 380 s each on 16 vCPUs (AMD EPYC, AMD EPYC 9755).", "HSE06-D3(BJ) single point in our DFT code, with a search for lower electronic states (148 atoms): 39 s on one H100.", "rev-vdW-DF2 single point of a molecule in our DFT code, with a search for lower electronic states (4 atoms): 9 s on 8 vCPUs (AMD EPYC).", "RPBE single point of a molecule in our DFT code, with a search for lower electronic states (4 atoms): 6 s on 8 vCPUs (AMD EPYC).", "HSE06-D3(BJ) single point of a molecule in our DFT code, with a search for lower electronic states (4 atoms): 12 s on 8 vCPUs (AMD EPYC).", "HSE06-D3(BJ) single point in our DFT code, with a search for lower electronic states (144 atoms): 35 s on one H200.", "rev-vdW-DF2 single points on 3 structures in our DFT code, with a search for lower electronic states (148 atoms): 610 s on 16 vCPUs (AMD EPYC).", "RPBE single points on 3 structures in our DFT code, with a search for lower electronic states (148 atoms): 435 s on 16 vCPUs (AMD EPYC).", "HSE06-D3(BJ) single points on 3 structures in our DFT code, with a search for lower electronic states (148 atoms): 111 s on one H200.", "r²SCAN+rVV10 force constants by finite differences in our DFT code, 4 runs (144 to 148 atoms): 790 to 4,737 s each on 16 vCPUs (AMD EPYC, Intel Xeon).", "r²SCAN+rVV10 force constants by finite differences in our DFT code (4 atoms): 39 s on 8 vCPUs (AMD EPYC)."]}